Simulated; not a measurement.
{"formula": "Sr3ZrTi2O9", "space_group": "C2/m", "property": "relaxed structure and formation energy", "method": {"name": "r²SCAN", "program": "dft", "known_error": "On oxides and halides in our tests, it missed measured formation enthalpies by 0.07 eV per atom and volumes by 1% on average. Its competing phases and elements may have used one too. Put on one zero, their energies agreed within 0.13 meV per atom in nine of ten, but about one magnetic run in fifty ended in another state."}, "notes": ["A learned potential took the relaxation's first steps, and DFT finished it. No distortion of lower symmetry was looked for, except any that an order of spins or orbitals brings, so the crystal may be unstable against one.", "The hull is built from a list of measured and predicted phases of these elements, in the same method. Most of those were relaxed by a learned potential and then loosely by DFT, which in a few left the potential's cell as it was.", "In our tests the cohesive energies of 22 transition metals missed by 0.4 eV per atom on average, and a compound carries its elements' errors in proportion.", "A label such as Sr1 counts that element's sites, in the structure's order.", "Our list of phases has no other structure of this formula, so none was compared.", "The relaxed crystal is itself among the listed phases, one from the Materials Project.", "The gap in r²SCAN is typically 20 to 30% too narrow, by our tests."], "values": {"formation_energy_eV_per_atom": -3.483, "energy_above_hull_meV_per_atom": 17, "cohesive_energy_eV_per_atom": 6.55, "band_gap_eV": 2.46, "gap_is_direct": true, "least_direct_gap_eV": 2.46, "density_g_per_cm3": 5.22, "volume_Å3_per_atom": 12.59, "magnetic_order": "none", "dimensions_of_bonding": 3, "is_polar": false, "nearest_neighbours_Å": {"Ti–O": 1.92, "Zr–O": 2.07, "Sr–O": 2.6}, "neighbours": {"Sr1 and Sr2": "12 O at 2.60 to 3.09 Å [SrO₁₂ cuboctahedron]", "Zr": "6 O (5 at 2.07 and 1 at 2.09 Å) [ZrO₆ octahedron]", "Ti1 and Ti2": "6 O at 1.92 to 2.01 Å [TiO₆ octahedron]", "Ti3": "6 O at 1.93 to 1.99 Å [TiO₆ octahedron]", "O1": "2 Ti at 2.00 and 2.01 Å (180° apart) and 4 Sr at 2.75 Å", "O2 and O4": "2 Ti at 1.96 to 2.00 Å (164 to 165° apart) and 4 Sr (2 at 2.60 to 2.63 and 2 at 2.94 to 3.02 Å)", "O3, O5, O6 and O7": "1 Ti at 1.92 to 1.99 Å, 1 Zr at 2.07 to 2.09 Å (Ti–O–Zr 161 to 163°) and 4 Sr (2 at 2.61 to 2.63 and 2 at 3.03 to 3.09 Å)", "O8": "1 Ti at 1.95 Å, 1 Zr at 2.07 Å (Ti–O–Zr 179°) and 4 Sr (1 at 2.81, 2 at 2.83 and 1 at 2.84 Å)"}, "shortest_distances_of_other_pairs_Å": {"Sr–Ti": 3.4, "Sr–Zr": 3.44, "Sr–Sr": 3.81, "Ti–Ti": 3.91, "Zr–Ti": 3.94}, "lowest_mixture_of_other_formulas": [{"formula": "SrTiO3", "space_group": "I4/mcm", "share_of_atoms": 0.667, "formation_energy_eV_per_atom": -3.454, "structure_is_from": "the Materials Project"}, {"formula": "SrZrO3", "space_group": "Pnma", "share_of_atoms": 0.333, "formation_energy_eV_per_atom": -3.592, "structure_is_from": "the Materials Project"}], "energy_above_that_mixture_meV_per_atom": 17}, "structure": {"cell": {"a": 7.921, "b": 8.026, "c": 12.522, "beta": 108.39}, "sites": [["Sr", "4g", 0, 0.2485, 0], ["Sr", "8j", 0.1702, 0.2495, 0.3396], ["Zr", "4i", 0.3343, 0, 0.1664], ["Ti", "2c", 0, 0, 0.5], ["Ti", "2d", 0, 0.5, 0.5], ["Ti", "4i", 0.1654, 0, 0.8288], ["O", "4h", 0, 0.2496, 0.5], ["O", "4i", 0.0469, 0, 0.6632], ["O", "4i", 0.0637, 0, 0.1427], ["O", "4i", 0.2601, 0, 0.5213], ["O", "4i", 0.2877, 0, 0.9939], ["O", "4i", 0.3843, 0, 0.3403], ["O", "4i", 0.3934, 0, 0.8034], ["O", "8j", 0.1644, 0.2424, 0.8313]], "relaxed_in": "r²SCAN", "before_relaxation": {"source": "a calculated one from the Materials Project", "space_group": "C2/m", "cell": {"a": 8.016, "b": 8.087, "c": 12.671, "beta": 108.4}, "sites": [["Sr", "4g", 0, 0.2495, 0], ["Sr", "8j", 0.1707, 0.2499, 0.3404], ["Zr", "4i", 0.3338, 0, 0.1665], ["Ti", "2c", 0, 0, 0.5], ["Ti", "2d", 0, 0.5, 0.5], ["Ti", "4i", 0.1649, 0, 0.8283], ["O", "4h", 0, 0.2496, 0.5], ["O", "4i", 0.0504, 0, 0.6628], ["O", "4i", 0.0645, 0, 0.1454], ["O", "4i", 0.2591, 0, 0.5191], ["O", "4i", 0.2836, 0, 0.9939], ["O", "4i", 0.3878, 0, 0.3407], ["O", "4i", 0.3948, 0, 0.806], ["O", "8j", 0.1646, 0.2419, 0.8306]]}}, "notes_on_the_results": {"notes": ["Through its 12 O, Sr1 shares faces with 6 Sr, 4 Zr and 4 Ti, and corners with 12 Sr. Through its 12 O, Sr2 shares faces with 6 Sr, 2 Zr and 6 Ti, and corners with 12 Sr. Through its 6 O, Zr shares faces with 8 Sr, and corners with 6 Ti. Through its 6 O, Ti1 shares faces with 8 Sr, and corners with 6 Ti (Ti–O–Ti 164 to 180°). Through its 6 O, Ti2 shares faces with 8 Sr, and corners with 2 Zr and 4 Ti (Ti–O–Ti 165 to 180°). Through its 6 O, Ti3 shares faces with 8 Sr, and corners with 5 Zr and 1 Ti (Ti–O–Ti 164°).", "The formation energy is relative to fcc Sr (ferromagnetic in r²SCAN, unlike the real metal; the moments lower that metal by about 8 meV per Sr atom), ω-Zr (lower in r²SCAN than its usual form), ω-Ti (lower in r²SCAN than its usual form) and O₂ molecules.", "No moments survive from a start with parallel spins.", "The band gap is direct, at the zone-boundary point k = (0, 0, 0.5). The valence bands are as high at a point near k = (0.49, 0, −0.24), to within 0.01 eV. Here k is in the reciprocal axes of the conventional cell."]}, "run_times": {"relaxation_and_ground_state": ["The learned potential PET-MAD, first guess at the structure, which DFT may not use (30 atoms): 12 s on 4 vCPUs (Intel Xeon).", "r²SCAN single point, 2 runs (30 atoms): 20 s (24 k-points, spin-polarised) and 78 s (120 k-points) on 4 vCPUs.", "r²SCAN relaxation (30 atoms, 24 k-points, 7 steps): 51 s on 4 vCPUs (AMD EPYC).", "r²SCAN single point with band energies, 2 runs (30 atoms, 24 k-points): 14 s (bands at 36 k-points) and 16 s (bands at 81 k-points) on 16 vCPUs (AMD EPYC).", "Together these used 19 vCPU-minutes."]}}